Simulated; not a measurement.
{"formula": "MnNi7As2", "space_group": "I4/mmm", "property": "relaxed structure and formation energy", "method": {"name": "r²SCAN", "program": "dft", "known_error": "On magnetic metals in our tests, it missed measured formation enthalpies by 0.08 eV per atom and volumes by 2% on average. Its competing phases and elements may have used any of our builds. Put on one zero, their energies agreed within 0.13 meV per atom in nine of ten, but about one magnetic run in fifty ended in another state."}, "notes": ["A learned potential took the relaxation's first steps, and DFT finished it. No distortion of lower symmetry was looked for, except any that an order of spins or orbitals brings, so the crystal may be unstable against one.", "The hull is built from a list of measured and predicted phases of these elements, in the same method. Most of those were relaxed by a learned potential and then loosely by DFT, which in a few left the potential's cell as it was.", "In our tests the cohesive energies of 22 transition metals missed by 0.4 eV per atom on average, and a compound carries its elements' errors in proportion.", "The states at the Fermi level are averaged over about 0.1 eV.", "A label such as Ni1 counts that element's sites, in the structure's order.", "Our list of phases has no other structure of this formula, so none was compared.", "r²SCAN can give a metal moments that are too large, or that the real one lacks, and can choose the wrong order."], "values": {"formation_energy_eV_per_atom": -0.182, "energy_above_hull_meV_per_atom": 49, "cohesive_energy_eV_per_atom": 4.34, "band_gap_eV": 0.0, "states_at_fermi_level_per_eV_per_atom": 0.62, "unenhanced_sommerfeld_coefficient_mJ_per_K2_per_mol_of_atoms": 1.45, "density_g_per_cm3": 8.24, "volume_Å3_per_atom": 12.41, "magnetic_order": "antiferromagnetic", "kind_of_order_is_decided_in_this_method": true, "net_moment_μB_per_formula_unit": 0.0, "dimensions_of_bonding": 3, "is_polar": false, "nearest_neighbours_Å": {"Ni–As": 2.33, "Mn–Ni": 2.53, "Ni–Ni": 2.53}, "neighbours": {"Mn": "12 Ni (8 at 2.53 and 4 at 2.56 Å) [cuboctahedron]", "Ni1": "8 Ni at 2.53 Å and 4 Mn at 2.56 Å [cuboctahedron]", "Ni2": "4 As at 2.35 Å and 6 Ni (4 at 2.56 and 2 at 2.96 Å) [NiAs₄ tetrahedron, angles 101 to 114°]", "Ni3": "2 As at 2.33 Å, 2 Mn at 2.53 Å and 7 Ni (2 at 2.53, 4 at 2.56 and 1 at 2.96 Å)", "As": "8 Ni (4 at 2.33 and 4 at 2.35 Å) [AsNi₈ cube]"}, "shortest_distances_of_other_pairs_Å": {"Mn–Mn": 3.62}, "lowest_mixture_of_other_formulas": [{"formula": "Ni12As5", "space_group": "I4/m", "share_of_atoms": 0.415, "formation_energy_eV_per_atom": -0.224, "structure_is_by_analogy": true}, {"formula": "MnNi3", "space_group": "Pm-3m", "share_of_atoms": 0.4, "formation_energy_eV_per_atom": -0.203, "structure_is_from": "the Materials Project"}, {"formula": "Ni11As8", "space_group": "P4_12_12", "share_of_atoms": 0.185, "formation_energy_eV_per_atom": -0.309, "structure_is_from": "the Materials Project"}], "energy_above_that_mixture_meV_per_atom": 49}, "structure": {"cell": {"a": 3.624, "c": 18.891}, "sites": [["Mn", "2a", 0, 0, 0], ["Ni", "2b", 0, 0, 0.5], ["Ni", "4d", 0, 0.5, 0.25], ["Ni", "8g", 0, 0.5, 0.0932], ["As", "4e", 0, 0, 0.3293]], "relaxed_in": "r²SCAN", "before_relaxation": {"source": "a calculated one from the Alexandria database", "space_group": "I4/mmm", "cell": {"a": 3.65, "c": 19.108}, "sites": [["Mn", "2a", 0, 0, 0], ["Ni", "2b", 0, 0, 0.5], ["Ni", "4d", 0, 0.5, 0.25], ["Ni", "8g", 0, 0.5, 0.0927], ["As", "4e", 0, 0, 0.3297]]}}, "notes_on_the_results": {"notes": ["Through its 4 As, Ni2 shares edges with 6 Ni, and corners with 16 Ni (Ni–As–Ni 101 to 179°). Through its 2 As, Ni3 shares an edge with 1 Ni, and corners with 12 Ni (Ni–As–Ni 67 to 179°). That count leaves out Mn.", "The formation energy is relative to antiferromagnetic δ-Mn (lower in r²SCAN than its usual form), ferromagnetic fcc Ni and black As (not its usual form).", "The relaxed crystal is itself among the listed phases, one from Alexandria."]}, "run_times": {"relaxation_and_ground_state": ["The learned potential PET-OMat, first guess at the structure, which DFT may not use (10 atoms): 8 s on 4 vCPUs (AMD EPYC).", "r²SCAN single point, 7 runs (spin-polarised): from 8 s (10 atoms, 100 k-points) to 2.5 min (20 atoms, 392 k-points) on 4 vCPUs (Intel Xeon), summing to 5.0 min.", "r²SCAN single point, 2 runs (20 atoms, spin-polarised, light settings): 20 s (256 k-points) and 99 s (288 k-points) on 16 vCPUs (AMD EPYC).", "r²SCAN relaxation (10 atoms, 288 k-points, spin-polarised, 5 steps): 22 s on 4 vCPUs (Intel Xeon 6975P-C).", "r²SCAN single point (10 atoms, 512 k-points, spin-polarised, light settings): 62 s on 4 vCPUs (Intel Xeon Platinum 8488C).", "r²SCAN single point with band energies (20 atoms, 392 k-points, bands at 124 k-points, spin-polarised): 4 s on one H100 GPU.", "Together these used 58 vCPU-minutes and 4 s of an H100."]}}